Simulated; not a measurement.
{"formula": "La4As3F", "space_group": "Cmmm", "property": "optical response and colour of a metal", "method": {"name": "r²SCAN+rVV10", "program": "dft", "known_error": "In our tests on 21 metals, its reflectance near 633 nm missed the measured one by 4 percentage points in the median, but by 19 to 28 in copper, TiN and AuAl₂, and in an earlier test by 38 in VN."}, "notes": ["The spectrum is that of independent particles, without local fields or spin–orbit coupling. The free electrons' damping isn't calculated, but taken as 0.1 eV. The transitions between bands are smeared by 0.1 eV, and their lifetimes, which would smooth peaks and dips, are left out.", "A reflectance is a flat surface's at normal incidence, and the colour is that of its mirror reflection in daylight. They and ε are means over polarisations. The film is free-standing and has that mean ε, and the sunlight is AM1.5G. The sphere is far smaller than the wavelength, and a value for a range is a mean over photon energy.", "r²SCAN+rVV10 misplaces the f levels of La, so the transitions from or to them are unreliable.", "The lowest plasmon is taken as the first energy at which ε₁ rises through zero with an ε₂ under 2, or under 5 if that zero is sharp. The strongest peak of energy loss can lie far higher. Over 8 eV ε₁ often grazes zero, so the plasmon can be many eV wide, and another zero could have counted. Its energy hasn't been tested against measurement."], "structure": {"cell": {"a": 8.465, "b": 11.946, "c": 4.277}, "sites": [["La", "4g", 0.2516, 0, 0], ["La", "4j", 0, 0.2467, 0.5], ["As", "2c", 0.5, 0, 0.5], ["As", "4e", 0.25, 0.25, 0], ["F", "2d", 0, 0, 0.5]], "relaxed_in": "r²SCAN+rVV10", "starting_structure": "a calculated one from the Alexandria database"}, "values": {"unscreened_plasma_energy_of_free_electrons_eV": 3.16, "least_unscreened_plasma_energy_over_polarisations_eV": 3.05, "polarisation_of_plasmon_and_onset": "none, as they are those of the mean ε", "lowest_plasmon_eV": 10.59, "interband_onset_eV": null, "reflectance_percent": {"450 nm": 28, "550 nm": 29, "633 nm": 24, "650 nm": 23}, "permittivity_at_633_nm": {"ε1": 7.1, "ε2": 3.7}, "interband_ε2": {"0.5 eV": 31, "0.75 eV": 11, "1 eV": 4.2, "1.25 eV": 2.2, "1.5 eV": 2.0, "2 eV": 4.0, "3 eV": 6.6, "5 eV": 6.3}, "colour_CIELAB": {"L*": 60, "a*": -4, "b*": -1, "C*": 4}, "sunlight_absorbed_by_an_opaque_piece_percent": 63, "daylight_through_a_10_nm_film_percent": 55, "width_of_hyperbolic_range_eV": 0.0, "absorption_of_a_small_sphere_in_water_um2_per_um3": {"400 to 700 nm": 10, "700 to 1350 nm": 17}, "mean_interband_ε2_from_800_to_2500_nm": 7.7}, "ground_state": {"method": "r²SCAN+rVV10", "program": "dft", "energy_above_hull_meV_per_atom": 92, "magnetic_order": "none"}, "notes_on_the_results": {"notes": ["The free electrons' plasma energy is 3.16 eV (3.1 along a, 3.3 along b and 3.1 along c). The mean ε₁ first rises through zero at 1.36 eV, but with an ε₂ of 2.4 that is too damped to count as a plasmon. With such a loss a zero counts only if its width is under a fifth of its energy, and this one's width is 0.27 eV, which depends on the assumed damping. The lowest zero that is sharp, or has little loss, is the plasmon at 10.59 eV. By axis, the lowest plasmons are: none under 8 eV (a zero at 1.36 eV is too damped) along a, none under 8 eV (a zero at 1.32 eV is too damped) along b and 1.38 eV along c.", "Up to 8 eV, the mean ε₂ of the transitions between bands has local peaks of 11 at 4.2 eV and 7.0 at 6.3 eV. It is already over 1 at 0.3 eV, the lowest energy that is looked at, so no onset is given. A clear window, in which it stays under 1 just above the plasmon, is looked for only where the plasmon lies under 5 eV.", "At 633 nm, depending on the polarisation, it reflects 23% along a, 27% along b and 24% along c, a contrast of 4 points.", "Between 0.5 and 5 eV, a small sphere of it in water absorbs with its most prominent peak at 1.21 eV, where its cross-section for each volume is 43 μm² per μm³ and ε is −3.7 + 2.6i for the polarisation that absorbs most. By 5 eV that cross-section has risen further, to 61. The sphere's plasmon needs ε₁ near −3.5 and a small ε₂.", "From 4.36 eV to 5.08 eV, ε₁ is negative for one polarisation and positive for another, and that is the widest of several such stretches. But to count as hyperbolic it has to be larger in size than ε₂ in both, and no such range is 0.05 eV wide. Within that stretch it comes nearest at 4.52 eV, where ε is −1.0 + 8.2i along a, −0.50 + 9.1i along b and 1.5 + 7.8i along c."]}, "run_times": {"this_property": ["r²SCAN+rVV10 single point with independent-particle optics (8 atoms, 250 k-points, 157 bands, k·p interpolation between the k-points): 2.8 min on 4 vCPUs (Intel Xeon)."]}}